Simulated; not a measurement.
{"fragment": "SiCHCH2", "formula": "SiC2H3", "face": "θ-CuAl₂(001)", "about": "Part of a network of reactions for the thermal atomic layer deposition of CuAl2 on itself. The slab was cut from the crystal at rev-vdW-DF2's lattice (a = 6.044, c = 4.870 Å), and is 7.1 Å thick, with its lowest 55% of atoms held and Al outermost. In rev-vdW-DF2 it had the lowest surface energy of 29 endings of 9 low-index faces that aren't polar, each in its smallest cell, at chemical potentials midway between those of the film's equilibria with its two neighbouring solids. In rev-vdW-DF2's tests of this slab with Cl, CO and an adatom, a finer k-mesh than the energies' moved an energy of adsorption by up to 0.07 eV (5.8%), a wider cell (where the site was the same) by 0.02 eV (1.8%), and more held layers by 0.10 eV (8.0%), where the percentages are of those energies' mean size. The film is taken to be this form of the crystal, though it may grow in another, or be amorphous.", "method": "Plane-wave PAW DFT. rev-vdW-DF2 made the structures and vibrations, from starts that learned potentials proposed, and r²SCAN+rVV10, optB88-vdW and RPBE are single points on those structures. optB88-vdW is close kin to rev-vdW-DF2, so their agreement shows little, and RPBE has no dispersion, so it binds large fragments too weakly. A star marks what is adsorbed. Each fragment is alone in its cell on a clean face, where a film that grows is crowded and rough. Energies are electronic, with no zero-point energy unless they say so. The slab is Al64Cu24, with its lowest 48 atoms held, in a cell of 1.46 nm² by 22.5 Å, with a dipole correction. Its k-mesh is 3×3 for structures and 3×3 for energies, which are extrapolated from a Gaussian smearing of 0.2 eV. Each energy had a search for lower electronic states. rev-vdW-DF2's also tested for a magnet, and the other methods have spin only where it found one. Free molecules and solids were relaxed in rev-vdW-DF2 too, in cells and meshes of their own, and each method has one cutoff for them and the slab. Atoms count as bonded within 1.22 times the sum of their covalent radii plus 0.1 Å, and hollows of different stacking aren't told apart. Wavenumbers are with the slab held still, so by the reduced mass the stretch of a bond to one of its atoms is too low, by up to about half where that atom is much the lighter.", "search": "The learned potential PET-MAD relaxed 112 starts, which were made by docking it at random sites. It then tried 64 changes to the lowest. Another learned potential relaxed 144 more starts. DFT relaxed 5 of the proposed structures.", "known_errors": ["Against 9 binding energies of H, O and small molecules on Ru, Rh and Ir, derived from measurements, the mean absolute error was 0.33 eV (29% of the mean size) in rev-vdW-DF2, 0.49 (43%) in r²SCAN+rVV10, 0.33 (29%) in optB88-vdW and 0.29 (25%) in RPBE. In rev-vdW-DF2, all of them were too strong. RPBE's error is mostly that of NH₃ and two alkanes, which it binds too weakly or not at all. In rev-vdW-DF2, 7 differences between them of over 0.2 eV (0.61 on average) were 25% off, and 100% had the right sign. So rev-vdW-DF2 missed our pass mark (0.2 eV and 25%, with differences under 50% off and 85% right in sign). Trends between faces are barely tested. No measured case had a halogen, a precursor or a large ligand, or was on Mo or a compound.", "A random 75 early fragments were searched again, about three times as hard and from another seed. In rev-vdW-DF2 that found a state over 0.1 eV lower (3% of a mean formation energy) in 6 of them, by at most 0.8 eV. The larger ones among them had had about 50 to 65 starts on PET-MAD, where later ones have 112."], "first_starts_that_became_something_else_on_PET-MAD": {"CH2CH* + Si*": 12}, "formation_energy_eV": {"reaction": "2 CH4(g) + SiH4(g) → SiCHCH2* + 4.5 H2(g)", "rev-vdW-DF2": 1.72, "r²SCAN+rVV10": 2.06, "optB88-vdW": 1.72, "RPBE": 2.46, "range": "0.74 eV, 37% of their mean size (0.34 eV without RPBE)", "signs": "agree"}, "in_rev-vdW-DF2": {"bonded": "C to 1 Al (×2); Si to 3 Al and 1 Cu", "bonds_to_the_slab_Å": {"C1–Al(s)": [2.03], "C4–Al(s)": [2.05], "Si6–Al(s)": [2.4, 2.46, 2.83], "Si6–Cu(s)": [2.47]}, "own_bonds_Å": {"C1–H2": 1.11, "C1–H3": 1.11, "C1–C4": 1.53, "C4–H5": 1.1, "C4–Si6": 1.89}, "bader_charge_e": -2.17, "bader_charges_e": {"C1": -0.63, "H2": -0.01, "H3": -0.03, "C4": -1.28, "H5": 0.01, "Si6": -0.23}, "work_function_eV": {"clean": 4.06, "with_it": 4.16}, "d_band_centre_of_the_bonded_atoms_when_clean_eV": -3.8, "largest_move_of_a_slab_atom_Å": 0.52, "poses_and_their_eV_above_it_on_the_structures_mesh": [["C to 1 Al (×2); Si to 3 Al and 1 Cu", 0.0], ["C to 1 Al (×2); Si to 3 Al", 0.1], ["C to 2 Al; C to 1 Al; Si to 4 Al and 1 Cu", 0.11], ["C to 1 Al (×2); Si to 3 Al and 1 Cu", 0.12], ["C to 1 Al (×2); Si to 4 Al and 1 Cu", 0.14]], "structure_Å": "C1 0.00 0.00 2.22; H2 0.52 -0.61 2.98; H3 0.15 1.06 2.50; C4 -1.48 -0.38 2.10; H5 -2.09 -0.23 3.01; Si6 -1.58 -2.14 1.40; Al(s) 0.86 -0.43 0.43; Al(s) -2.21 0.41 0.35; Cu(s) -1.15 -1.62 -0.97; Al(s) -3.55 -2.71 0.15; Al(s) 0.02 -3.63 0.28"}, "run_times": ["a search for a fragment's poses with the learned potential PET-MAD (94 atoms): 563 s on 16 vCPUs (AMD EPYC).", "relaxations with a learned potential, and not DFT (94 atoms): 22 s on one shared H100.", "rev-vdW-DF2 relaxation of a slab, 6 runs (88 to 94 atoms): 45 to 233 s each on 16 vCPUs (AMD EPYC).", "rev-vdW-DF2 single point on a slab, with a search for lower electronic states, 3 runs (88 to 94 atoms): 23 to 320 s each on 16 vCPUs (AMD EPYC).", "r²SCAN+rVV10 single point on a slab, with a search for lower electronic states, 2 runs (88 to 94 atoms): 96 to 155 s each on 16 vCPUs (AMD EPYC).", "optB88-vdW single point on a slab, with a search for lower electronic states, 2 runs (88 to 94 atoms): 29 to 84 s each on 16 vCPUs (AMD EPYC).", "RPBE single point on a slab, with a search for lower electronic states, 2 runs (88 to 94 atoms): 28 to 51 s each on 16 vCPUs (AMD EPYC).", "rev-vdW-DF2 force constants of an adsorbate by finite differences in the DFT code (94 atoms): 1,533 s on 16 vCPUs (AMD EPYC)."]}